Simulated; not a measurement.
{"formula": "C12H16Cl2N2O", "space_group": "P-1", "property": "electric field gradients and quadrupole couplings", "method": {"name": "r²SCAN+rVV10", "program": "dft", "known_error": "In our tests on 74 crystals, 83 quadrupole couplings of various elements lay typically 10% from the measured ones, and within 25% four times in five, though small ones can be far off."}, "notes": ["The gradients are for atoms at rest. Vzz is the tensor's principal value of largest size. A coupling is the size of eQVzz/h, for the isotope's tabulated quadrupole moment Q (Stone, IAEA, INDC(NDS)-0833, 2021). A site's number counts its element's sites in the structure's order.", "Our tests had no ²H, and no ¹⁴N in a molecule. Where water or a CH₃, NH₃ or NH₄ group turns, a measured coupling is an average, and can be far smaller.", "The remaining notes are on the crystal's structure and ground state.", "In a crystal of molecules, the gap in r²SCAN+rVV10 was typically 35 to 45% narrower than by G₀W₀ in our tests."], "caution": "Some of these results are doubtful; see the notes after them.", "values": {"sites": {"C1": {"Vzz_1e21_V_per_m2": 4.42, "asymmetry": 0.09}, "C2": {"Vzz_1e21_V_per_m2": -3.69, "asymmetry": 0.46}, "C3": {"Vzz_1e21_V_per_m2": 3.42, "asymmetry": 0.27}, "C4": {"Vzz_1e21_V_per_m2": -3.35, "asymmetry": 0.08}, "C5": {"Vzz_1e21_V_per_m2": 3.23, "asymmetry": 0.38}, "C6": {"Vzz_1e21_V_per_m2": -3.94, "asymmetry": 0.45}, "C7": {"Vzz_1e21_V_per_m2": 3.3, "asymmetry": 0.14}, "C8": {"Vzz_1e21_V_per_m2": 1.52, "asymmetry": 0.07}, "C9": {"Vzz_1e21_V_per_m2": 3.14, "asymmetry": 0.19}, "C10": {"Vzz_1e21_V_per_m2": -3.48, "asymmetry": 0.74}, "C11": {"Vzz_1e21_V_per_m2": -3.37, "asymmetry": 0.8}, "C12": {"Vzz_1e21_V_per_m2": 1.19, "asymmetry": 0.21}, "H1": {"Vzz_1e21_V_per_m2": 2.63, "asymmetry": 0.04, "isotope": "2H", "quadrupole_coupling_size_MHz": 0.182, "highest_NQR_line_MHz": 0.138}, "H2": {"Vzz_1e21_V_per_m2": 2.76, "asymmetry": 0.04, "isotope": "2H", "quadrupole_coupling_size_MHz": 0.191, "highest_NQR_line_MHz": 0.145}, "H3": {"Vzz_1e21_V_per_m2": 2.69, "asymmetry": 0.09, "isotope": "2H", "quadrupole_coupling_size_MHz": 0.186, "highest_NQR_line_MHz": 0.144}, "H4": {"Vzz_1e21_V_per_m2": 2.54, "asymmetry": 0.11, "isotope": "2H", "quadrupole_coupling_size_MHz": 0.175, "highest_NQR_line_MHz": 0.136}, "H5": {"Vzz_1e21_V_per_m2": 2.73, "asymmetry": 0.03, "isotope": "2H", "quadrupole_coupling_size_MHz": 0.189, "highest_NQR_line_MHz": 0.143}, "H6": {"Vzz_1e21_V_per_m2": 3.65, "asymmetry": 0.12, "isotope": "2H", "quadrupole_coupling_size_MHz": 0.252, "highest_NQR_line_MHz": 0.197}, "H7": {"Vzz_1e21_V_per_m2": 2.7, "asymmetry": 0.03, "isotope": "2H", "quadrupole_coupling_size_MHz": 0.186, "highest_NQR_line_MHz": 0.141}, "H8": {"Vzz_1e21_V_per_m2": 2.75, "asymmetry": 0.06, "isotope": "2H", "quadrupole_coupling_size_MHz": 0.19, "highest_NQR_line_MHz": 0.145}, "H9": {"Vzz_1e21_V_per_m2": 3.69, "asymmetry": 0.12, "isotope": "2H", "quadrupole_coupling_size_MHz": 0.255, "highest_NQR_line_MHz": 0.199}, "H10": {"Vzz_1e21_V_per_m2": 2.49, "asymmetry": 0.08, "isotope": "2H", "quadrupole_coupling_size_MHz": 0.172, "highest_NQR_line_MHz": 0.132}, "H11": {"Vzz_1e21_V_per_m2": 2.59, "asymmetry": 0.12, "isotope": "2H", "quadrupole_coupling_size_MHz": 0.179, "highest_NQR_line_MHz": 0.14}, "H12": {"Vzz_1e21_V_per_m2": 2.46, "asymmetry": 0.09, "isotope": "2H", "quadrupole_coupling_size_MHz": 0.17, "highest_NQR_line_MHz": 0.131}, "H13": {"Vzz_1e21_V_per_m2": 1.88, "asymmetry": 0.17, "isotope": "2H", "quadrupole_coupling_size_MHz": 0.13, "highest_NQR_line_MHz": 0.103}, "H14": {"Vzz_1e21_V_per_m2": 2.81, "asymmetry": 0.05, "isotope": "2H", "quadrupole_coupling_size_MHz": 0.194, "highest_NQR_line_MHz": 0.148}, "H15": {"Vzz_1e21_V_per_m2": 2.75, "asymmetry": 0.05, "isotope": "2H", "quadrupole_coupling_size_MHz": 0.19, "highest_NQR_line_MHz": 0.145}, "H16": {"Vzz_1e21_V_per_m2": 2.76, "asymmetry": 0.05, "isotope": "2H", "quadrupole_coupling_size_MHz": 0.191, "highest_NQR_line_MHz": 0.145}, "O": {"Vzz_1e21_V_per_m2": -13.9, "asymmetry": 0.81, "isotope": "17O", "quadrupole_coupling_size_MHz": 8.59, "highest_NQR_line_MHz": 2.34}, "N1": {"Vzz_1e21_V_per_m2": -3.13, "asymmetry": 0.37, "isotope": "14N", "quadrupole_coupling_size_MHz": 1.55, "highest_NQR_line_MHz": 1.3}, "N2": {"Vzz_1e21_V_per_m2": -2.24, "asymmetry": 0.66, "isotope": "14N", "quadrupole_coupling_size_MHz": 1.11, "highest_NQR_line_MHz": 1.01}, "Cl1": {"Vzz_1e21_V_per_m2": 1.75, "asymmetry": 0.55, "Vzz_axis": "at 15° to the line to its nearest atom, an H", "isotope": "35Cl", "quadrupole_coupling_size_MHz": 3.46, "highest_NQR_line_MHz": 1.82}, "Cl2": {"Vzz_1e21_V_per_m2": 2.88, "asymmetry": 0.94, "Vzz_axis": "towards a neighbouring H", "isotope": "35Cl", "quadrupole_coupling_size_MHz": 5.68, "highest_NQR_line_MHz": 3.23}}}, "structure": {"cell": {"a": 7.243, "b": 7.846, "c": 12.697, "alpha": 78.85, "beta": 73.88, "gamma": 68.7}, "sites": [["C", "2i", 0.0713, 0.2639, 0.4967], ["C", "2i", 0.1017, 0.2526, 0.6799], ["C", "2i", 0.1044, 0.7834, 0.462], ["C", "2i", 0.1449, 0.8262, 0.1652], ["C", "2i", 0.1682, 0.9968, 0.1261], ["C", "2i", 0.1742, 0.8127, 0.35], ["C", "2i", 0.1786, 0.2811, 0.5677], ["C", "2i", 0.1881, 0.4993, 0.1356], ["C", "2i", 0.1991, 0.688, 0.0967], ["C", "2i", 0.2492, 0.0296, 0.0153], ["C", "2i", 0.2791, 0.7322, 0.9863], ["C", "2i", 0.3743, 0.3206, 0.5271], ["H", "2i", 0.0304, 0.5005, 0.1603], ["H", "2i", 0.1281, 0.2839, 0.4083], ["H", "2i", 0.1198, 0.1014, 0.1818], ["H", "2i", 0.1763, 0.2631, 0.7405], ["H", "2i", 0.1853, 0.7956, 0.5186], ["H", "2i", 0.2285, 0.6394, 0.7356], ["H", "2i", 0.2603, 0.4389, 0.2053], ["H", "2i", 0.2668, 0.4123, 0.0686], ["H", "2i", 0.2815, 0.815, 0.695], ["H", "2i", 0.2742, 0.1575, 0.975], ["H", "2i", 0.3097, 0.8498, 0.3109], ["H", "2i", 0.3281, 0.6346, 0.9255], ["H", "2i", 0.3721, 0.9175, 0.8649], ["H", "2i", 0.3835, 0.3969, 0.4455], ["H", "2i", 0.3952, 0.395, 0.5848], ["H", "2i", 0.4988, 0.1895, 0.5202], ["O", "2i", 0.1768, 0.7622, 0.6978], ["N", "2i", 0.0706, 0.7921, 0.2819], ["N", "2i", 0.302, 0.8966, 0.9499], ["Cl", "2i", 0.362, 0.3822, 0.8301], ["Cl", "2i", 0.4831, 0.0895, 0.2871]], "relaxed_in": "r²SCAN+rVV10", "starting_structure": "a measured one from the Crystallography Open Database"}, "ground_state": {"method": "r²SCAN+rVV10", "program": "dft", "energy_above_hull_meV_per_atom": 188, "magnetic_order": "none"}, "notes_on_the_results": {"notes": ["By Löwdin's projections, Cl1's p orbital along the axis of Vzz holds 1.88 electrons, and the two across it 1.92 each on average; Cl2's p orbital along the axis of Vzz holds 1.84 electrons, and the two across it 1.92 each on average. These counts move charge from anions to cations, so they compare only between sites with like neighbours, and to about 0.03 electron. In our tests an imbalance of under 0.2 electron followed the gradient poorly.", "Where the asymmetry is near 1, Vzz's sign and axis say little."]}, "run_times": {"this_property": ["r²SCAN+rVV10 single point with electric field gradients (66 atoms, 75 k-points): 36 s on 16 vCPUs (Intel Xeon).", "r²SCAN+rVV10 single point (66 atoms, 75 k-points): 28 s on 16 vCPUs (AMD EPYC).", "Together these used 17 vCPU-minutes."]}}